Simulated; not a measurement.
{"formula": "RhB", "space_group": "P6_3/mmc", "property": "relaxed structure and formation energy", "method": {"name": "r²SCAN", "program": "dft", "known_error": "On alloys and other crystals with few anions or none in our tests, it missed measured formation enthalpies by 0.05 eV per atom and volumes by 1.5% on average."}, "notes": ["A learned potential took the relaxation's first steps, and DFT finished it. No distortion of lower symmetry was looked for, except any that an order of spins or orbitals brings, so the crystal may be unstable against one.", "The hull is built from a list of measured and predicted phases of these elements, in the same method. Most of those were relaxed by a learned potential and then loosely by DFT, which in a few left the potential's cell as it was.", "In our tests the cohesive energies of 22 transition metals missed by 0.4 eV per atom on average, and a compound carries its elements' errors in proportion.", "The states at the Fermi level are averaged over about 0.1 eV.", "The formation energy is relative to fcc Rh and α-rhombohedral B.", "The relaxed crystal is itself among the listed phases, one from the Materials Project."], "structure": {"cell": {"a": 3.361, "c": 4.129}, "sites": [["Rh", "2c", "1/3", "2/3", 0.25], ["B", "2a", 0, 0, 0]], "relaxed_in": "r²SCAN", "before_relaxation": {"source": "a calculated one from the Materials Project", "space_group": "P6_3/mmc", "cell": {"a": 3.377, "c": 4.096}, "sites": [["Rh", "2c", "1/3", "2/3", 0.25], ["B", "2a", 0, 0, 0]]}}, "values": {"formation_energy_eV_per_atom": -0.435, "energy_above_hull_meV_per_atom": 0, "cohesive_energy_eV_per_atom": 6.25, "band_gap_eV": 0.0, "states_at_fermi_level_per_eV_per_atom": 0.13, "unenhanced_sommerfeld_coefficient_mJ_per_K2_per_mol_of_atoms": 0.3, "density_g_per_cm3": 9.35, "volume_Å3_per_atom": 10.1, "magnetic_order": "none", "dimensions_of_bonding": 3, "is_polar": false, "nearest_neighbours_Å": {"B–B": 2.06, "Rh–B": 2.2}, "neighbours": {"Rh": "6 B at 2.20 Å and 6 Rh at 2.83 Å", "B": "2 B at 2.06 Å and 6 Rh at 2.20 Å"}, "lowest_mixture_of_other_formulas": [{"formula": "Rh5B4", "space_group": "P6_3/mmc", "share_of_atoms": 0.9, "formation_energy_eV_per_atom": -0.413, "structure_is_from": "the Materials Project"}, {"formula": "B", "share_of_atoms": 0.1}], "energy_above_that_mixture_meV_per_atom": -64}, "notes_on_the_results": {"notes": ["Learned potentials relaxed some other structures of this formula and put them higher, and DFT didn't calculate them, so one may still be lower. Of those with another symmetry than this one, the nearest are in space groups Pnma and P-6m2, and are estimated to lie about 75 and 140 meV per atom higher.", "No lower state came from starting with parallel spins.", "Its electrons could fill whole bands, but these overlap the next by at least 1.78 eV."]}, "run_times": {"relaxation_and_ground_state": ["r²SCAN single point, 4 runs (4 atoms): from 1 s (1,089 k-points, light settings) to 6 s (1,089 k-points, spin-polarised, light settings) on 4 vCPUs, summing to 16 s.", "r²SCAN relaxation (4 atoms, 1,089 k-points, 5 steps): 5 s on 4 vCPUs (AMD EPYC).", "r²SCAN relaxation (4 atoms, 6,400 k-points, 6 steps): 19 s on 16 vCPUs (AMD EPYC).", "r²SCAN single point with band energies (4 atoms, 1,440 k-points, bands at 390 k-points): 7 s on 4 vCPUs (Intel Xeon).", "Together these used 6.9 vCPU-minutes."]}}